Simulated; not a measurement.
{"formula": "HfTeS4", "space_group": "C2/m", "property": "effective masses", "method": {"name": "r²SCAN+rVV10 without spin–orbit coupling or phonons, as the bare bands' conductivity masses, averaged over each edge's carriers at 300 K", "program": "The DFT code and BoltzTraP2 26.3.1", "known_error": "In our tests against HSE06 with spin–orbit coupling, r²SCAN's mean masses were 8% off for the electrons of 12 semiconductors and 13% off for the holes of nine, which were mostly too light."}, "notes": ["The layers lie in the bc plane.", "A carrier's mass is the harmonic mean over directions.", "The distance to the next band is the least at one k-point, among the states within 0.1 eV of the edge.", "Spin–orbit coupling on its heavy atoms can change the masses markedly.", "Coordinates of k are in the reciprocal axes of the conventional cell.", "The remaining notes are on the crystal's structure and ground state.", "Without spin–orbit coupling, a narrow gap in r²SCAN+rVV10 of a compound of Sb, Te, Hg or Tl can be too wide as well as too narrow."], "structure": {"cell": {"a": 13.364, "b": 3.699, "c": 6.54, "beta": 118.66}, "sites": [["Hf", "2a", 0, 0, 0], ["Te", "2d", 0, 0.5, 0.5], ["S", "4i", 0.1262, 0, 0.8047], ["S", "4i", 0.3786, 0, 0.7204]], "relaxed_in": "r²SCAN+rVV10", "starting_structure": "a calculated one from the Alexandria database"}, "values": {"electron_mass_mₑ": 0.39, "electron_masses_by_direction_mₑ": {"along b": 0.2, "at 14° from c": 0.45, "at 14° from the normal to the bc plane": 3.8}, "electron_mass_within_layers_mₑ": 0.28, "electron_density_of_states_mass_mₑ": 0.86, "effective_density_of_conduction_states_at_300_K_per_cm3": 2e+19, "conduction_bottom_at": "zone-boundary point k = (1, 0, 0)", "distance_to_the_next_conduction_band_eV": 0.22, "hole_mass_mₑ": 0.32, "hole_masses_by_direction_mₑ": {"at 3° from c": 0.16, "along b": 0.43, "at 3° from the normal to the bc plane": 0.91}, "hole_mass_within_layers_mₑ": 0.24, "hole_density_of_states_mass_mₑ": 0.37, "effective_density_of_valence_states_at_300_K_per_cm3": 5.7e+18, "valence_top_at": "zone-boundary point k = (0, 0, 0.5)", "distance_to_the_next_valence_band_eV": 1.03}, "ground_state": {"method": "r²SCAN+rVV10", "program": "dft", "energy_above_hull_meV_per_atom": 72, "magnetic_order": "none"}, "run_times": {"this_property": ["r²SCAN+rVV10 single point with band energies (6 atoms, 72 k-points, bands at 112 k-points): 13 s on 4 vCPUs (AMD EPYC).", "r²SCAN+rVV10 single point with band energies, 4 runs (6 atoms, 72 k-points): from 6 s to 8 s (both of those: bands at 320 k-points) on 16 vCPUs (AMD EPYC), summing to 29 s.", "BoltzTraP2, band interpolation and Boltzmann transport (6 atoms, 3 bands, 630 irreducible k-points): 8 s on 4 vCPUs (AMD EPYC).", "Together these used 9.1 vCPU-minutes."]}}